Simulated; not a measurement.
{"formula": "Sc4Rh2PdZn", "space_group": "R-3m", "property": "electric field gradients and quadrupole couplings", "method": {"name": "r²SCAN", "program": "our DFT code", "known_error": "In our tests on 74 crystals, 83 quadrupole couplings of various elements lay typically 10% from the measured ones, and within 25% four times in five, though small ones can be far off."}, "notes": ["The gradients are for atoms at rest. Vzz is the tensor's principal value of largest size. A coupling is the size of eQVzz/h, for the isotope's tabulated quadrupole moment Q (Stone, IAEA, INDC(NDS)-0833, 2021). A site's number counts its element's sites in the structure's order.", "The gradient at Pd is what is left of large parts that cancel. In our repeats of gradients over 0.3 × 10²¹ V/m² that passed our other checks, our DFT code's and VASP's sizes differed by over a quarter at 3 of 36 sites of Pd and 12 of 55 of Pt."], "caution": "Some of these results are doubtful; see the notes after them.", "structure": {"cell": {"a": 4.603, "c": 22.659}, "sites": [["Sc", "6c", 0, 0, 0.1241], ["Sc", "6c", 0, 0, 0.3744], ["Rh", "6c", 0, 0, 0.2497], ["Pd", "3a", 0, 0, 0], ["Zn", "3b", 0, 0, 0.5]], "relaxed_in": "r²SCAN", "starting_structure": "a calculated one from the Alexandria database"}, "values": {"sites": {"Sc1": {"Vzz_1e21_V_per_m2": -0.83, "asymmetry": 0.0, "Vzz_axis": "along c (along its bonds to Pd and Rh)", "isotope": "45Sc", "quadrupole_coupling_size_MHz": 4.4, "highest_NQR_line_MHz": 0.942}, "Sc2": {"Vzz_1e21_V_per_m2": 0.74, "asymmetry": 0.0, "Vzz_axis": "along c (along its bonds to Rh and Zn)", "isotope": "45Sc", "quadrupole_coupling_size_MHz": 3.95, "highest_NQR_line_MHz": 0.846}, "Rh": {"Vzz_1e21_V_per_m2": -0.61, "asymmetry": 0.0}, "Pd": {"Vzz_1e21_V_per_m2": -0.2, "asymmetry": 0.0, "isotope": "105Pd", "quadrupole_coupling_size_MHz": 3.16, "highest_NQR_line_MHz": 0.948}, "Zn": {"Vzz_1e21_V_per_m2": 0.0}}}, "ground_state": {"method": "r²SCAN", "program": "our DFT code", "energy_above_hull_meV_per_atom": 29, "magnetic_order": "none"}, "notes_on_the_results": {"notes": ["At Zn, Vzz is under 0.005 in size, and is counted as zero.", "At Rh and Pd, a coarser mesh of k-points may change the gradient by up to a quarter, or by 0.04 × 10²¹ V/m² where it is small."]}, "run_times": {"this_property": ["Our DFT code, r²SCAN single point with electric field gradients (8 atoms, 2,916 k-points): 14 s on 16 vCPUs (AMD EPYC).", "Our DFT code, r²SCAN single point with electric field gradients (8 atoms, 1,372 k-points): 22 s on 4 vCPUs (AMD EPYC).", "Together these used 5.2 vCPU-minutes."]}}